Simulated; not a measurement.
{"formula": "MgTa2Ir3", "space_group": "P4/mmm", "property": "plasma frequency and Fermi velocity", "method": {"name": "r²SCAN", "program": "The DFT code and BoltzTraP2 26.3.1", "known_error": "In our tests on 28 metals, its plasma frequencies missed the measured ones by 13% in the median and were mostly too high, most of all in the magnets Fe and FeSn, at 1.7 and 2.6 times the measured."}, "notes": ["BoltzTraP2 interpolated the bands from 510 irreducible k-points. The sums over the Fermi surface are at 300 K, without spin–orbit coupling. The plasma frequency is Drude's, unscreened. All electrons are taken to have one mean free path λ, which isn't calculated. Correlations that make electrons heavier are left out."], "structure": {"cell": {"a": 2.959, "c": 10.729}, "sites": [["Mg", "1a", 0, 0, 0], ["Ta", "2g", 0, 0, 0.324], ["Ir", "1d", 0.5, 0.5, 0.5], ["Ir", "2h", 0.5, 0.5, 0.1664]], "relaxed_in": "r²SCAN", "starting_structure": "a calculated one from the Alexandria database"}, "values": {"plasma_frequency_eV": 5.71, "rms_fermi_velocity_1e5_m_per_s": 5.55, "resistivity_times_mean_free_path_1e-16_ohm_m2": 9.75, "lowest_plasma_frequency_eV": 4.94, "highest_plasma_frequency_eV": 6.06, "resistivity_times_mean_free_path_along_best_axis_1e-16_ohm_m2": 8.29, "resistivity_times_mean_free_path_along_worst_axis_1e-16_ohm_m2": 15.1}, "ground_state": {"method": "r²SCAN", "program": "dft", "energy_above_hull_meV_per_atom": 56, "magnetic_order": "none"}, "notes_on_the_results": {"notes": ["The plasma frequency is 6.06 eV in the ab plane and 4.94 along c, with a root mean square of 5.71. On their own k-mesh, these sums have 0.63 states per eV and atom at the Fermi level.", "The resistivity times λ is 8.29 × 10⁻¹⁶ Ω m² in the ab plane and 15.1 along c, with a harmonic mean of 9.75."]}, "run_times": {"this_property": ["r²SCAN single point with band energies, 4 runs (6 atoms, 484 k-points): from 13 s (bands at 84 k-points) to 23 s (bands at 320 k-points) on 4 vCPUs (AMD EPYC), summing to 76 s.", "r²SCAN single point with band energies (6 atoms, 484 k-points, bands at 510 k-points): 7 s on 16 vCPUs (AMD EPYC).", "BoltzTraP2, band interpolation and Boltzmann transport, 3 runs (6 atoms, 8 bands): from 15 s (220 irreducible k-points) to 16 s (510 irreducible k-points) on 4 vCPUs (AMD EPYC), summing to 47 s.", "Together these used 10 vCPU-minutes."]}}